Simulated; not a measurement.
{"formula": "MgPt2In4", "space_group": "R-3m", "property": "Bader charges", "method": {"name": "r²SCAN, with Bader's analysis of the density", "program": "our DFT code", "known_error": "In our tests on over 100 crystals, our DFT code's and VASP's mean charges of an element differed by 0.01 e in the median, and by about 0.3 e at most, in perchlorates, where our DFT code's match a calculation with all the electrons."}, "notes": ["Sites are numbered by element in the order of the structure's list, and are given only where an element's atoms differ by 0.05 e or more.", "A Bader charge is not an oxidation state: in a salt it's usually smaller, and in an alloy it also counts how the atoms share the space.", "Our own script averages the atoms' charges, and gives any maximum of the density on a bond between two like atoms of a non-metal or metalloid to those atoms.", "Electrons between the atoms, as in an electride, count as an atom's unless the density has a maximum there.", "The values leave out spin–orbit coupling."], "structure": {"cell": {"a": 4.493, "c": 27.46}, "sites": [["Mg", "3a", 0, 0, 0], ["Pt", "6c", 0, 0, 0.0972], ["In", "6c", 0, 0, 0.1995], ["In", "6c", 0, 0, 0.3981]], "relaxed_in": "r²SCAN", "starting_structure": "a calculated one from the Alexandria database"}, "values": {"mean_charges_e": {"Mg": 1.49, "Pt": -1.59, "In": 0.42}, "charges_of_unlike_sites_e": {"In1": 0.65, "In2": 0.19}, "mean_basin_volumes_Å3": {"Mg": 8.3, "Pt": 28.2, "In": 23.8}}, "ground_state": {"method": "r²SCAN", "program": "our DFT code", "energy_above_hull_meV_per_atom": 61, "magnetic_order": "none"}, "run_times": {"this_property": ["Our DFT code, r²SCAN single point with Bader charges (7 atoms, 722 k-points): 22 s on 4 vCPUs (AMD EPYC)."]}}